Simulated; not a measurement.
{"formula": "PuNi2Si2", "space_group": "I4/mmm", "property": "relaxed structure and formation energy", "method": {"name": "r²SCAN", "program": "dft", "known_error": "On compounds of Pa to Cm in our tests, with or without rVV10, it missed over 50 measured formation enthalpies by 0.07 to 0.08 eV per atom and 147 volumes by 2.2% on average."}, "notes": ["A learned potential took the relaxation's first steps, and DFT finished it. No distortion of lower symmetry was looked for, except any that an order of spins or orbitals brings, so the crystal may be unstable against one.", "The values with spin–orbit coupling rest on a further run, with no atom moved and the spins started along c. All the others leave it out. With Pa to Cm we haven't tested the coupling's effect on the formation energy, which can differ much between functionals.", "The hull is built from a list of measured and predicted phases of these elements, in the same method. Most of those were relaxed by a learned potential and then loosely by DFT, which in a few left the potential's cell as it was.", "In our tests the cohesive energies of 22 transition metals missed by 0.4 eV per atom on average, and a compound carries its elements' errors in proportion.", "In our tests the cohesive energies of Th to Cm missed by up to 1 eV per atom.", "The density takes Pu's mass number as 244.", "The states at the Fermi level are averaged over about 0.1 eV.", "A partly filled 5f shell has several states in r²SCAN, and a calculation can end in one that is up to 0.1 eV per atom above the lowest, with another gap and another ranking of the magnetic orders. In our tests, r²SCAN's volumes for metals with moments on plutonium ran from 6% too small to 10% too large.", "The moments on plutonium are the spins alone, without the orbital moment, which opposes the spin and is usually as large or larger. The real moments on plutonium, and their order, may be quite different, and in many such metals they vanish. With five 5f electrons plutonium's real moment is about 1 μB at most, and with six it is zero, so a larger spin here doesn't mean a larger real moment.", "Plutonium has no stable isotope, so this crystal is radioactive.", "DFT can miss strong correlation in the 5f bands of plutonium, so the real states at the Fermi level may be quite different.", "r²SCAN can give a metal moments that are too large, or that the real one lacks, and can choose the wrong order."], "caution": "Some of these results are doubtful; see the notes after them.", "structure": {"cell": {"a": 3.946, "c": 9.631}, "sites": [["Pu", "2a", 0, 0, 0], ["Ni", "4d", 0, 0.5, 0.25], ["Si", "4e", 0, 0, 0.3719]], "relaxed_in": "r²SCAN", "before_relaxation": {"source": "a calculated one from the Materials Project", "space_group": "I4/mmm", "cell": {"a": 3.944, "c": 9.611}, "sites": [["Pu", "2a", 0, 0, 0], ["Ni", "4d", 0, 0.5, 0.25], ["Si", "4e", 0, 0, 0.373]]}}, "values": {"formation_energy_eV_per_atom": -0.739, "energy_above_hull_meV_per_atom": 0, "cohesive_energy_eV_per_atom": 5.12, "band_gap_eV": 0.0, "states_at_fermi_level_per_eV_per_atom": 0.96, "unenhanced_sommerfeld_coefficient_mJ_per_K2_per_mol_of_atoms": 2.27, "density_g_per_cm3": 9.25, "volume_Å3_per_atom": 15.0, "magnetic_order": "antiferromagnetic", "kind_of_order_is_decided_in_this_method": true, "net_moment_μB_per_formula_unit": 0.0, "formation_energy_with_spin_orbit_eV_per_atom": -0.743, "band_gap_with_spin_orbit_eV": 0.0, "states_at_fermi_level_with_spin_orbit_per_eV_per_atom": 1.09, "dimensions_of_bonding": 3, "is_polar": false, "nearest_neighbours_Å": {"Ni–Si": 2.3, "Pu–Si": 3.05}, "neighbours": {"Pu": "8 Si at 3.05 Å and 8 Ni at 3.11 Å [2 more Si at 3.58 Å]", "Ni": "4 Si at 2.30 Å, 4 Ni at 2.79 Å and 4 Pu at 3.11 Å", "Si": "4 Ni at 2.30 Å, 1 Si at 2.47 Å and 4 Pu at 3.05 Å [1 more Pu at 3.58 Å]"}, "shortest_distances_of_other_pairs_Å": {"Pu–Pu": 3.95}, "lowest_mixture_of_other_formulas": [{"formula": "PuNi5Si3", "space_group": "Cmcm", "share_of_atoms": 0.4, "formation_energy_eV_per_atom": -0.631, "structure_is_from": "Alexandria"}, {"formula": "PuNiSi2", "space_group": "Cmcm", "share_of_atoms": 0.356, "formation_energy_eV_per_atom": -0.76, "structure_is_by_analogy": true}, {"formula": "Pu3Ni4Si4", "space_group": "Immm", "share_of_atoms": 0.244, "formation_energy_eV_per_atom": -0.681, "structure_is_by_analogy": true}], "energy_above_that_mixture_meV_per_atom": -50}, "notes_on_the_results": {"notes": ["The formation energy is relative to distorted δ-Pu (not its usual form, antiferromagnetic in r²SCAN, unlike the real metal), ferromagnetic fcc Ni and diamond Si.", "Learned potentials relaxed some other structures of this formula and put them higher, and DFT didn't calculate them, so one may still be lower. The nearest is in space group P4/nmm, and is estimated to lie about 30 meV per atom higher.", "The relaxed crystal is itself among the listed phases, one from the Materials Project, and the Materials Project or the COD lists a sample in its space group."]}, "run_times": {"relaxation_and_ground_state": ["r²SCAN single point, 5 runs (spin-polarised): from 13 s (5 atoms, 576 k-points, light settings) to 46 s (10 atoms, 288 k-points, light settings) on 4 vCPUs (AMD EPYC), summing to 2.1 min.", "r²SCAN single point, 2 runs (10 atoms, spin-polarised): 21 s (288 k-points, light settings) and 33 s (588 k-points) on 16 vCPUs (AMD EPYC).", "r²SCAN relaxation (5 atoms, 512 k-points, spin-polarised, 6 steps): 49 s on 4 vCPUs (AMD EPYC).", "r²SCAN relaxation (10 atoms, 256 k-points, spin-polarised, 5 steps): 59 s on 16 vCPUs (Intel Xeon).", "r²SCAN single point with band energies (10 atoms, 588 k-points, bands at 240 k-points, spin-polarised): 36 s on 16 vCPUs (AMD EPYC).", "r²SCAN single point with density of states (10 atoms, 126 k-points, 1,008-point k-mesh for the density of states, spin-polarised): 26 s on 16 vCPUs (AMD EPYC).", "r²SCAN+SOC single point with density of states (10 atoms, 126 k-points, 1,008-point k-mesh for the density of states): 2.8 min on 16 vCPUs (AMD EPYC).", "Together these used 1.7 vCPU-hours."]}}